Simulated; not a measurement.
{"formula": "La3InS6", "space_group": "Cmc2_1", "property": "spin–orbit splittings at the band edges", "method": {"name": "r²SCAN with spin–orbit coupling", "program": "dft", "known_error": "In our tests on 11 semiconductors with no atom heavier than tellurium, r²SCAN's split-off energies were typically 5% under the measured ones (in Carrier and Wei, arXiv:cond-mat/0403409), while its gaps are usually too narrow, and its spin splittings have had only one test against measurement (Sakano et al., arXiv:1205.3005)."}, "notes": ["The bands, and so the gap, were made self-consistent with spin–orbit coupling, with no atom moved.", "Coordinates of k are in the reciprocal axes of the conventional cell.", "The remaining notes are on the crystal's structure and ground state.", "The gap in r²SCAN+rVV10 is typically 20 to 30% too narrow, by our tests."], "structure": {"cell": {"a": 11.186, "b": 13.965, "c": 6.84}, "sites": [["La", "4a", 0, 0.101, 0], ["La", "8b", 0.1869, 0.3995, 0.0746], ["In", "4a", 0, 0.303, 0.6111], ["S", "4a", 0, 0.2808, 0.2578], ["S", "4a", 0, 0.4656, 0.7657], ["S", "8b", 0.161, 0.0244, 0.287], ["S", "8b", 0.1686, 0.234, 0.7979]], "relaxed_in": "r²SCAN+rVV10", "starting_structure": "a calculated one from the Open Quantum Materials Database"}, "values": {"r²SCAN_gap_without_the_coupling_eV": 2.69, "r²SCAN_gap_with_the_coupling_eV": 2.68, "valence_top_at": "near k = (0, 0.75, 0)", "conduction_bottom_at": "near k = (0.08, 0, 0.44)", "valence_spin_splitting_meV": 14, "valence_spin_splitting_coefficient_α_eV_Å": 0.08, "conduction_spin_splitting_meV": 1}, "ground_state": {"method": "r²SCAN+rVV10", "program": "dft", "energy_above_hull_meV_per_atom": 23, "magnetic_order": "none"}, "notes_on_the_results": {"notes": ["Without the coupling, neither edge is a threefold level that lies clear of the other bands, so no split-off energy is given.", "Spins at the valence edge: the band's two branches lie 14 meV apart. The edge lies 0.112 Å⁻¹ from the zone-boundary point k = (0, 1, 0), where time reversal makes them meet, and 9.8 meV higher than the band there. Near that point they part by 2αk, with a linear coefficient α of 0.08 eV Å along [0 1 0], under 0.05 along [1 0 0], and next to nothing at right angles to both. The spins mix Rashba's pattern with Dresselhaus's. Their component along any one axis makes up at most 86% of their squared length, with each direction of k weighted by its splitting squared. Rashba's pattern makes up 84% of the spins' squared length, with the same weights.", "Spins at the conduction edge: the band's two branches lie 1.2 meV apart. The edge lies 0.074 Å⁻¹ from the zone-boundary point k = (0, 0, 0.5), where time reversal makes them meet, and 23 meV lower than the band there. That is more than the splitting, so the edge has been moved by something else, and no linear coefficient describes it.", "The remaining notes are on the crystal's structure and ground state.", "The crystal lies 23 meV per atom above another structure of this formula, a measured one (COD 2107394) in space group P2_12_12."]}, "run_times": {"this_property": ["r²SCAN single point (20 atoms, 16 k-points): 23 s on 4 vCPUs (Intel Xeon).", "r²SCAN single point (20 atoms, 90 k-points): 10 s on 16 vCPUs (AMD EPYC).", "r²SCAN single point with band energies, 2 runs (20 atoms, 16 k-points): 25 s (bands at 30 k-points) and 30 s (bands at 47 k-points) on 16 vCPUs (Intel Xeon).", "r²SCAN single point with band energies (20 atoms, 16 k-points, bands at 18 k-points): 59 s on 4 vCPUs (Intel Xeon).", "r²SCAN+SOC single point with band energies (20 atoms, 16 k-points, with a search for the band edges over many further k-points): 3.9 min on 16 vCPUs (Intel Xeon).", "Together these used 85 vCPU-minutes."]}}